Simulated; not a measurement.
{"formula": "MgCo2Ga2", "space_group": "P4/m", "property": "band gap and magnetic moments under pressure", "method": {"name": "r²SCAN, from cells of slightly less and more volume with the shape and atoms relaxed, at 0 K", "program": "dft", "known_error": "In our tests of r²SCAN on nine mostly stiff crystals without moments, the gap's dE/d ln V was on average 1.0 eV from the measured one and its dE/dP 7 meV per GPa, though a soft crystal's error per GPa can be many times that, and those tests say nothing of a magnet's slopes."}, "notes": ["The remaining notes are on the crystal's structure and ground state.", "r²SCAN puts the magnetic metals Cr, Fe and Co too low in energy beside many of their compounds, so one that has been made can seem unstable, most of all where that element is among its competing phases.", "In an intermetallic compound, boride, carbide or silicide of a transition metal, the gap in r²SCAN can be too wide as well as too narrow.", "r²SCAN can choose the wrong magnetic order, or give one to a crystal that really has none."], "caution": "The crystal's structure or ground state is in some doubt; see the notes after the results.", "structure": {"cell": {"a": 6.94, "c": 2.802}, "sites": [["Mg", "1a", 0, 0, 0], ["Mg", "1c", 0.5, 0.5, 0], ["Co", "4k", 0.1576, 0.32, 0.5], ["Ga", "4j", 0.1367, 0.6241, 0]], "relaxed_in": "r²SCAN", "starting_structure": "a calculated one from the Alexandria database"}, "values": {"gap_slope_with_pressure_meV_per_GPa": -21.5, "gap_slope_with_log_volume_eV": 2.49, "least_direct_gap_slope_with_log_volume_eV": 1.76, "log_moment_slope_with_log_volume": 2.01, "hydrostatic_bulk_modulus_GPa": 116}, "ground_state": {"method": "r²SCAN", "program": "dft", "energy_above_hull_meV_per_atom": 75, "band_gap_eV": 0.4, "magnetic_order": "antiferromagnetic"}, "notes_on_the_results": {"notes": ["With 1% less and more volume (steps of 0.01 in ln V), and the shape and atoms relaxed, in the same magnetic order, the pressure changes by +1.18 and −1.13 GPa, which is a bulk modulus of 116 GPa. Each 1% of volume changes a by 0.33% and c by 0.34%.", "The r²SCAN gap changes by −25 meV when squeezed and by +24 meV when stretched, so dE/d ln V is 2.49 eV and dE/dP is −21.5 meV per GPa.", "The least direct gap changes by −18 meV when squeezed and by +17 meV when stretched, so its dE/d ln V is 1.76 eV and its dE/dP is −15.2 meV per GPa.", "The integral of the spin density's size, which is 0.60 μB per atom, changes by −2.04% when squeezed and by +1.99% when stretched, so d ln m/d ln V is 2.01.", "The remaining notes are on the crystal's structure and ground state.", "The crystal's relaxation began in space group P4/mbm with 10 atoms in the primitive cell, and didn't keep that symmetry.", "Against the structure on which the magnetic orders were first compared, the lowest one's relaxation strains the crystal by up to 2.1% and shifts atoms by up to 0.14 Å."]}, "run_times": {"this_property": ["r²SCAN relaxation in a fixed cell, 5 runs (20 atoms, 160 k-points, spin-polarised): from 13 s (1 step) to 34 s (4 steps) on 16 vCPUs, summing to 1.9 min.", "r²SCAN single point with band energies, 3 runs (20 atoms, 160 k-points, bands at 41 k-points, spin-polarised): 19 to 30 s each on 16 vCPUs, summing to 69 s.", "Together these used 48 vCPU-minutes."]}}